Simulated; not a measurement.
{"formula": "Ag2Cr3TaS8", "space_group": "Pmna", "property": "band gap", "method": {"name": "HSE06, without phonons or spin–orbit coupling, but for the values that name the coupling", "program": "dft", "known_error": "In our tests on 44 magnetic insulators of 3d metals, HSE06 missed the measured gap, mostly an edge of absorption, by 0.7 eV on average, and was usually too wide."}, "notes": ["Whether the gap is direct is judged in the zone of the magnetic cell, which is twice as large as the crystal's primitive cell and folds its bands.", "HSE06 can open a false gap in a magnetic chalcogenide, pnictide or intermetallic compound of V, Cr, Fe, Co or Ni that is really a metal, or make a real gap far too wide: in one of our tests three times the measured one.", "That is with the moments along c, and is only an estimate, since a magnet's band edges may be other states in the two methods.", "The remaining notes are on the crystal's structure and ground state.", "r²SCAN can choose the wrong magnetic order, or give one to a crystal that really has none."], "structure": {"cell": {"a": 7.306, "b": 7.204, "c": 10.264}, "sites": [["Ag", "4h", 0, 0.2321, 0.3731], ["Cr", "2a", 0, 0, 0], ["Cr", "4g", 0.25, 0.7438, 0.25], ["Ta", "2d", 0, 0.5, 0], ["S", "4h", 0, 0.0397, 0.7662], ["S", "4h", 0, 0.4835, 0.7617], ["S", "8i", 0.2269, 0.2489, 0.9873]], "relaxed_in": "r²SCAN", "starting_structure": "a calculated one from the Alexandria database"}, "values": {"band_gap_eV": 0.94, "gap_type": "direct", "least_direct_gap_eV": 0.94, "band_gap_with_spin_orbit_eV": 0.93}, "ground_state": {"method": "r²SCAN", "program": "dft", "energy_above_hull_meV_per_atom": 0, "band_gap_eV": 0.48, "band_gap_with_spin_orbit_eV": 0.47, "magnetic_order": "antiferromagnetic"}, "notes_on_the_results": {"notes": ["The gap with spin–orbit coupling is HSE06's, less the 0.01 eV that the coupling takes from the gap in r²SCAN on this structure."]}, "run_times": {"this_property": ["HSE06 single point with band energies (56 atoms, 4 k-points, bands at 6 k-points, spin-polarised): 3.5 min on 32 vCPUs (Intel Xeon).", "PBEsol+U single point (56 atoms, 4 k-points, spin-polarised): 57 s on 4 vCPUs (Intel Xeon).", "HSE06 single point (56 atoms, 4 k-points, spin-polarised): 80 s on 32 vCPUs (Intel Xeon).", "Together these used 2.7 vCPU-hours."]}}